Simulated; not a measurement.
{"reaction": "LaCl3(AsH3) → LaCl3 + AsH3", "what": "Loss of AsH3 from (arsine)trichlorolanthanum as a neutral molecule, in the gas", "ligands": {"AsH3": "arsine"}, "about": "Each species is calculated as one uncharged molecule in vacuum, in its lowest form found, whatever its form in a real solid, liquid or vapour. Molecules are chosen to fill series, and some have never been made.", "series": ["Loss of AsH3 from MCl3(AsH3) as a neutral molecule, in the gas", "Loss of L from LaCl3L as a neutral molecule, in the gas"], "method": {"program": "The DFT code, in Gaussian basis sets, with all electrons and scalar relativity (X2C).", "structures": "Shapes, conformers and spins were searched with the learned potential OrbMol-v2. The lowest few of each spin were then relaxed in PBE0-D3(BJ), which also gave the harmonic vibrations. That used x2c-TZVPPall on C and H, and the energies' basis on other atoms.", "energies": "Single points on those structures, each with a search for lower electronic states, in x2c-TZVPPall (quadruple zeta from K on) with added diffuse functions, and with no counterpoise correction. Open shells are unrestricted, and so is a singlet where that lowers it. Each species has the spin that is lowest in ωB97M-V, which is the main method. ωB97M(2) is a double hybrid.", "CCSD(T)": "On restricted Hartree–Fock orbitals, in x2c-TZVPPall, plus MP2's change on going to x2c-QZVPPall with added diffuse functions. Hf to Hg instead have cc-pwCVTZ-PP and cc-pwCVQZ-PP, with core potentials. The valence is correlated, with any shells just under it, and the rest is frozen. It isn't extrapolated to a complete basis.", "thermal_terms": "An ideal gas at 1 bar, of rigid rotors with PBE0-D3(BJ)'s unscaled harmonic vibrations. The entropy of modes under about 100 cm⁻¹ is damped by Grimme's formula. Only one conformer counts, so entropies and free energies of floppy molecules are rough. All the methods share these terms, and the spin–orbit shift.", "charges_and_bond_orders": "Intrinsic charges and spin populations come from the DFT code's own form of intrinsic atomic orbitals, and bond orders are Wiberg–Mayer indices in similar orbitals.", "spin_orbit_coupling": "Its shift is that of self-consistent two-component PBE0, in a triple-zeta basis with spin–orbit core potentials on heavy atoms. A light degenerate radical has its first-order lowering instead, and a free F, Cl or Br atom has its hydride's shift plus that lowering (an atom's from the DFT code's built-in PBE atom)."}, "check_against_measurements": "This reaction counts as unchecked, as the check had too few cases like it. On 25 measured binding enthalpies of neutral ligands (mostly CO on transition metals, and amines and ethers on group 13), ωB97M-V is off by a mean of 13 kJ/mol (12%), and misses the marks that were set beforehand.", "check_of_the_search": "Of 139 random reactions that were searched again, with 2.5 times the effort and other random starts, 0 of 263 species and 2 of 32 saddles came out over 4 kJ/mol lower. The largest fall in a barrier was 41 kJ/mol (13%). The reaction enthalpies moved by a mean of 0.1 kJ/mol (0.04%). That leaves out 1 whose repeat hadn't ended.", "products_less_reactants": {"enthalpy_at_298_K_kJ_per_mol": {"ωB97M-V": 53.7, "PBE0-D3(BJ)": 56.2, "r²SCAN-D4": 50.7, "ωB97M(2)": 58.4, "CCSD(T)": 57.1}, "agreement": "The 5 values agree on its sign. They span 8 kJ/mol, or 14% of ωB97M-V's.", "its_parts_kJ_per_mol": {"ωB97M-V electronic energy": 60.5, "spin–orbit shift": 0.0, "PBE0-D3(BJ) zero-point energy": -5.6, "heating to 298 K": -1.1}, "PBE0-D3(BJ)_entropy_at_298_K_J_per_mol_K": 135, "ωB97M-V_Gibbs_energy_at_1_bar_kJ_per_mol": {"298 K": 13, "500 K": -16, "700 K": -46}, "D3(BJ)_dispersion's_part_of_PBE0's_value_kJ_per_mol": 11.4}, "the_broken_bond_in_PBE0-D3(BJ)": {"ligand": "AsH3", "distances_Å": {"La–As": 3.171}, "bond_order": 0.43, "relaxed_force_constant_N_per_m": 37, "ligand's_intrinsic_charge_e": 0.22, "ligand's_Bader_charge_e": 0.1, "electronic_energy_to_part_the_unrelaxed_fragments_kJ_per_mol": 68, "their_relaxation_afterwards_kJ_per_mol": {"the rest": -1, "the ligand": -5}}, "ceilings_on_the_rate": {"method": "A rough ceiling, as no path was searched: the equilibrium constant, times the rate at which the two products would rejoin if every collision of hard spheres 5 Å across did so, and at most kT/h. A barrier to rejoining, a change of spin or the need to line up makes the real rate lower, perhaps by powers of ten. It's the forward rate alone, in the high-pressure limit, so a small molecule at a reactor's pressure can be far slower, and a surface far faster. The rates aren't checked against measurements, and an error of 10 kJ/mol changes one 8-fold at 300 °C. The methods share their entropies, whose error can be tenfold too, and isn't in the spread.", "200 °C": {"log10_of_the_rate_per_s": {"ωB97M-V": 11.1, "PBE0-D3(BJ)": 10.8, "r²SCAN-D4": 11.4, "ωB97M(2)": 10.6, "CCSD(T)": 10.7}, "spread_across_methods_in_powers_of_ten": 0.8, "in_ωB97M-V": {"set_by": "the products' parting", "ΔH_kJ_per_mol": 51, "log10_of_the_prefactor_of_exp(−ΔH/RT)_per_s": 16.7}}, "300 °C": {"log10_of_the_rate_per_s": {"ωB97M-V": 12.1, "PBE0-D3(BJ)": 11.9, "r²SCAN-D4": 12.4, "ωB97M(2)": 11.7, "CCSD(T)": 11.8}, "spread_across_methods_in_powers_of_ten": 0.7, "in_ωB97M-V": {"set_by": "the products' parting", "ΔH_kJ_per_mol": 49, "log10_of_the_prefactor_of_exp(−ΔH/RT)_per_s": 16.6}}, "400 °C": {"log10_of_the_rate_per_s": {"ωB97M-V": 12.9, "PBE0-D3(BJ)": 12.7, "r²SCAN-D4": 13.1, "ωB97M(2)": 12.5, "CCSD(T)": 12.6}, "spread_across_methods_in_powers_of_ten": 0.6, "in_ωB97M-V": {"set_by": "the products' parting", "ΔH_kJ_per_mol": 48, "log10_of_the_prefactor_of_exp(−ΔH/RT)_per_s": 16.6}}}, "species": [{"species": "LaCl3(AsH3)", "name": "(arsine)trichlorolanthanum", "formula": "H3AsCl3La", "spin": "singlet", "starts_relaxed": {"by the learned potential": 32, "by DFT, until clearly higher": 4}, "in_PBE0-D3(BJ)": {"bonds_to_the_centre": [{"ligand": "Cl", "count": 3, "distances_Å": {"La–Cl": 2.592}, "bond_order": 0.96, "relaxed_force_constant_N_per_m": 149, "ligand's_intrinsic_charge_e": -0.42}, {"ligand": "AsH3", "count": 1, "distances_Å": {"La–As": 3.171}, "bond_order": 0.43, "relaxed_force_constant_N_per_m": 37, "ligand's_intrinsic_charge_e": 0.22}], "angles_degrees": {"As–La–Cl": [85, 86], "Cl–La–Cl": [119]}, "centre's_charge_e": {"intrinsic": 1.05, "Bader": 2.06}, "dipole_moment_D": 1.27, "highest_filled_level_eV": -8.59, "orbital_gap_eV": 6.89, "zero_point_energy_kJ_per_mol": 69.6, "entropy_at_298_K_J_per_mol_K": 445, "strongest_harmonic_infrared_bands_[cm⁻¹,km/mol]": [[126, 17], [315, 256], [898, 74], [2270, 47], [2290, 54]], "atoms_Å": "La 0.000 0.000 0.000; Cl 2.225 0.201 1.314; Cl -0.499 1.665 -1.923; Cl -1.930 -1.429 0.978; As -1.080 2.263 1.941; H -0.425 3.615 1.985; H -2.494 2.752 1.812; H -1.106 2.026 3.425"}}, {"species": "LaCl3", "name": "lanthanum trichloride", "formula": "Cl3La", "spin": "singlet", "starts_relaxed": {"by the learned potential": 16, "by DFT, until clearly higher": 3}, "in_PBE0-D3(BJ)": {"bonds_to_the_centre": [{"ligand": "Cl", "count": 3, "distances_Å": {"La–Cl": 2.573}, "bond_order": 1.01, "relaxed_force_constant_N_per_m": 160, "ligand's_intrinsic_charge_e": -0.4}], "angles_degrees": {"Cl–La–Cl": [119]}, "centre's_charge_e": {"intrinsic": 1.2, "Bader": 2.11}, "dipole_moment_D": 1.69, "highest_filled_level_eV": -8.9, "orbital_gap_eV": 6.33, "zero_point_energy_kJ_per_mol": 6.7, "entropy_at_298_K_J_per_mol_K": 358, "strongest_harmonic_infrared_bands_[cm⁻¹,km/mol]": [[311, 1], [326, 297]], "atoms_Å": "La 0.000 0.000 0.000; Cl 1.425 -1.490 -1.539; Cl 0.240 2.557 -0.159; Cl -1.061 -1.029 2.106"}}, {"species": "AsH3", "name": "arsine", "formula": "H3As", "smiles": "[AsH3]", "spin": "singlet"}], "run_times": ["search over shapes, conformers and spins, with the learned potential OrbMol-v2, 3 runs (4 to 8 atoms): 17 to 60 s each on 4 vCPUs (AMD EPYC).", "PBE0-D3(BJ) relaxations and vibrations, in the DFT code (8 atoms): 737 s on 8 vCPUs (AMD EPYC).", "single points in four functionals, with PBE0's charges and bond orders, in the DFT code (8 atoms): 82 s on 8 vCPUs (AMD EPYC).", "PBE0-D3(BJ) relaxations and vibrations, in the DFT code, 2 runs (4 atoms): 25 to 248 s each on 4 vCPUs (AMD EPYC).", "single points in four functionals, with PBE0's charges and bond orders, in the DFT code, 2 runs (4 atoms): 11 to 87 s each on 4 vCPUs (AMD EPYC, Intel Xeon).", "PBE0 single points without and with spin–orbit coupling, in the DFT code, 3 runs (4 to 8 atoms): 3 to 13 s each on 4 vCPUs (AMD EPYC).", "CCSD(T) in a triple-zeta basis, and MP2 in a quadruple-zeta one, in the DFT code (8 atoms): 114 s on 16 vCPUs (AMD EPYC).", "CCSD(T) in a triple-zeta basis, and MP2 in a quadruple-zeta one, in the DFT code (4 atoms): 38 s on 8 vCPUs (AMD EPYC).", "CCSD(T) in a triple-zeta basis, and MP2 in a quadruple-zeta one, in the DFT code (4 atoms): 5 s on 4 vCPUs (AMD EPYC).", "PBE0-D3(BJ) single points of the two unrelaxed fragments, in the DFT code (4 atoms): 10 s on 4 vCPUs (AMD EPYC)."]}